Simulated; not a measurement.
{"material": "amorphous Hf₀.₆Si₀.₄O₁.₄₅N₀.₃₆ on GaN", "family": "amorphous insulators on GaN and silicon carbide", "design": {"channel": "GaN", "host": "Hf", "guest": "Si", "share": 0.4, "nitrogen": 0.2}, "what": "one periodic stack of amorphous Hf₀.₆Si₀.₄O₁.₄₅N₀.₃₆ and GaN(0001), with two interfaces", "formula": "Ga120Hf24H18N136O65Si16", "method": "Quenched from the melt with the learned potential PET-MAD, and partly relaxed in r²SCAN with the channel's inner planes held. The barriers use this stack's line-up, HSE06 edges for the channel, and dielectric-dependent PBE0 edges for the vibrating glass. The channel is two mirrored halves, whose backs are capped with hydrogen and face each other across a gap.", "check_against_measurements": {"summary": "Barriers for holes were compared with 18 photoemission values from three groups, mostly of simple oxides on GaN. A change of insulator within one group's values was 0.63 eV off, against 1.03 eV for predicting no change, but among the metal oxides alone it was hardly better than predicting no change. Barriers for electrons failed the same check (1.6 eV off, no better than no change), and oxynitrides, the interface's own dipole and the other properties are unchecked.", "properties": {"barrier for holes": {"bar": "missed, with an error in a change of 0.63 eV, where 0.5 was allowed and predicting no change gives 1.03", "least_change_taken_as_resolved": "0.65 eV"}}, "failed": {"barrier for electrons": "an error in a change of 1.63 eV, against a bar of 0.50 and 1.60 for predicting no change"}}, "known_limit": "Against 12 measured cases on GaN and SiC, ten of this method's conduction edges were within about 0.8 eV, as often high as low. MgO's was about 3 eV too low, and that of an oxide of Al and Ti 1.5 eV too high. So a change in the barrier for electrons between insulators was no better than predicting none.", "caveats": ["By our own rule, a cell is partly crystallised if its cations' strongest Bragg peak is over half a perfect crystal's. Glassy ones have 0.15 to 0.4 of it, and some lie between.", "The hybrid's gaps of these glasses can miss those of real films by about 2 eV either way. Silica's is 9.9 eV against a measured 8.9 (Afanas'ev and Stesmans, 2000), and MgO's barriers on GaN are 2.3 eV for holes and 0.1 for electrons, against a measured 1.2 and 2.8 (Supardan and colleagues, 2019)."], "against_photoemission": "This very pair wasn't compared. In the check's HfO₂ on GaN, the barrier for holes is 0.31 eV above the median of 2 series of measurements (whose values span 1.3 eV). Nitrogen moves the valence edge, and this design may miss by another amount.", "quench_ps": 13.8, "partly_crystallised": false, "strongest_bragg_peak_of_the_cations": 0.182, "barriers_ev": {"electrons": 2.565, "holes": 0.023}, "r2scan_gap_at_one_k_point_ev": 0.904, "largest_force_left_ev_angstrom": 0.094, "structure_from_learned_potential": {"lattice_angstrom": [[9.567, 5.524, 0.0], [-9.567, 5.524, 0.0], [0.0, 0.0, 46.547]], "sites_fractional": [["Ga", 0.9887, 0.5073, 0.6032], ["Ga", 0.172, 0.851, 0.6053], ["Ga", 0.9996, 0.0038, 0.6039], ["Ga", 0.172, 0.3452, 0.6059], ["Ga", 0.3258, 0.6704, 0.6015], ["Ga", 0.3485, 0.1737, 0.6022], ["Ga", 0.4973, 0.5049, 0.5992], ["Ga", 0.6682, 0.84, 0.6006], ["Ga", 0.5016, 0.0021, 0.6011], ["Ga", 0.6466, 0.3262, 0.6007], ["Ga", 0.8242, 0.6639, 0.6006], ["Ga", 0.8372, 0.1757, 0.5999], ["N", 0.16, 0.6761, 0.5902], ["N", 0.3369, 0.004, 0.5876], ["N", 0.1717, 0.1727, 0.5934], ["N", 0.3292, 0.5062, 0.5883], ["N", 0.4989, 0.8339, 0.5884], ["N", 0.496, 0.3418, 0.5849], ["N", 0.6637, 0.6736, 0.5879], ["N", 0.837, 0.0051, 0.5883], ["N", 0.6674, 0.17, 0.5884], ["N", 0.8198, 0.4938, 0.5878], ["N", 0.9972, 0.8361, 0.5907], ["N", 0.0058, 0.3451, 0.59], ["Ga", 0.1655, 0.6684, 0.5476], ["Ga", 0.3332, 0.9998, 0.5464], ["Ga", 0.1679, 0.1682, 0.5482], ["Ga", 0.332, 0.5003, 0.5467], ["Ga", 0.4996, 0.8329, 0.5465], ["Ga", 0.4998, 0.334, 0.5448], ["Ga", 0.6662, 0.6673, 0.5461], ["Ga", 0.8341, 0.0002, 0.5463], ["Ga", 0.6666, 0.1672, 0.5463], ["Ga", 0.8317, 0.4985, 0.5464], ["Ga", 0.0006, 0.8339, 0.5477], ["Ga", 0.0022, 0.3362, 0.5475], ["N", 0.0, 0.5, 0.5332], ["N", 0.1667, 0.8333, 0.5332], ["N", 0.0, 0.0, 0.5332], ["N", 0.1667, 0.3333, 0.5332], ["N", 0.3333, 0.6667, 0.5332], ["N", 0.3333, 0.1667, 0.5332], ["N", 0.5, 0.5, 0.5332], ["N", 0.6667, 0.8333, 0.5332], ["N", 0.5, 0.0, 0.5332], ["N", 0.6667, 0.3333, 0.5332], ["N", 0.8333, 0.6667, 0.5332], ["N", 0.8333, 0.1667, 0.5332], ["Ga", 0.0, 0.5, 0.4912], ["Ga", 0.1667, 0.8333, 0.4912], ["Ga", 0.0, 0.0, 0.4912], ["Ga", 0.1667, 0.3333, 0.4912], ["Ga", 0.3333, 0.6667, 0.4912], ["Ga", 0.3333, 0.1667, 0.4912], ["Ga", 0.5, 0.5, 0.4912], ["Ga", 0.6667, 0.8333, 0.4912], ["Ga", 0.5, 0.0, 0.4912], ["Ga", 0.6667, 0.3333, 0.4912], ["Ga", 0.8333, 0.6667, 0.4912], ["Ga", 0.8333, 0.1667, 0.4912], ["N", 0.1667, 0.6667, 0.4774], ["N", 0.3333, 1.0, 0.4774], ["N", 0.1667, 0.1667, 0.4774], ["N", 0.3333, 0.5, 0.4774], ["N", 0.5, 0.8333, 0.4774], ["N", 0.5, 0.3333, 0.4774], ["N", 0.6667, 0.6667, 0.4774], ["N", 0.8333, 1.0, 0.4774], ["N", 0.6667, 0.1667, 0.4774], ["N", 0.8333, 0.5, 0.4774], ["N", 0.0, 0.8333, 0.4774], ["N", 1.0, 0.3333, 0.4774], ["Ga", 0.1667, 0.6667, 0.4354], ["Ga", 0.3333, 1.0, 0.4354], ["Ga", 0.1667, 0.1667, 0.4354], ["Ga", 0.3333, 0.5, 0.4354], ["Ga", 0.5, 0.8333, 0.4354], ["Ga", 0.5, 0.3333, 0.4354], ["Ga", 0.6667, 0.6667, 0.4354], ["Ga", 0.8333, 1.0, 0.4354], ["Ga", 0.6667, 0.1667, 0.4354], ["Ga", 0.8333, 0.5, 0.4354], ["Ga", 0.0, 0.8333, 0.4354], ["Ga", 1.0, 0.3333, 0.4354], ["N", 0.0, 0.5, 0.4216], ["N", 0.1667, 0.8333, 0.4216], ["N", 0.0, 0.0, 0.4216], ["N", 0.1667, 0.3333, 0.4216], ["N", 0.3333, 0.6667, 0.4216], ["N", 0.3333, 0.1667, 0.4216], ["N", 0.5, 0.5, 0.4216], ["N", 0.6667, 0.8333, 0.4216], ["N", 0.5, 0.0, 0.4216], ["N", 0.6667, 0.3333, 0.4216], ["N", 0.8333, 0.6667, 0.4216], ["N", 0.8333, 0.1667, 0.4216], ["Ga", 0.0, 0.5, 0.3796], ["Ga", 0.1667, 0.8333, 0.3796], ["Ga", 0.0, 0.0, 0.3796], ["Ga", 0.1667, 0.3333, 0.3796], ["Ga", 0.3333, 0.6667, 0.3796], ["Ga", 0.3333, 0.1667, 0.3796], ["Ga", 0.5, 0.5, 0.3796], ["Ga", 0.6667, 0.8333, 0.3796], ["Ga", 0.5, 0.0, 0.3796], ["Ga", 0.6667, 0.3333, 0.3796], ["Ga", 0.8333, 0.6667, 0.3796], ["Ga", 0.8333, 0.1667, 0.3796], ["N", 0.1667, 0.6667, 0.3658], ["N", 0.3333, 1.0, 0.3658], ["N", 0.1667, 0.1667, 0.3658], ["N", 0.3333, 0.5, 0.3658], ["N", 0.5, 0.8333, 0.3658], ["N", 0.5, 0.3333, 0.3658], ["N", 0.6667, 0.6667, 0.3658], ["N", 0.8333, 1.0, 0.3658], ["N", 0.6667, 0.1667, 0.3658], ["N", 0.8333, 0.5, 0.3658], ["N", 0.0, 0.8333, 0.3658], ["N", 1.0, 0.3333, 0.3658], ["H", 0.3333, 1.0, 0.3439], ["H", 0.1667, 0.1667, 0.3439], ["H", 0.3333, 0.5, 0.3439], ["H", 0.5, 0.8333, 0.3439], ["H", 0.6667, 0.6667, 0.3439], ["H", 0.6667, 0.1667, 0.3439], ["H", 0.8333, 0.5, 0.3439], ["H", 0.0, 0.8333, 0.3439], ["H", 1.0, 0.3333, 0.3439], ["Ga", 0.9953, 0.4992, 0.9979], ["Ga", 0.1685, 0.8298, 0.0005], ["Ga", 0.0016, 0.9977, 0.003], ["Ga", 0.1668, 0.3325, 0.0075], ["Ga", 0.3361, 0.6634, 0.002], ["Ga", 0.3373, 0.1648, 0.0033], ["Ga", 0.4997, 0.4943, 0.0011], ["Ga", 0.663, 0.8269, 0.9996], ["Ga", 0.4972, 0.9936, 0.998], ["Ga", 0.6601, 0.3289, 0.9952], ["Ga", 0.8325, 0.6641, 0.9994], ["Ga", 0.8294, 0.1627, 0.9985], ["N", 0.1658, 0.6619, 0.0132], ["N", 0.3331, 0.9949, 0.0145], ["N", 0.1674, 0.1659, 0.0152], ["N", 0.333, 0.4972, 0.0154], ["N", 0.5014, 0.8314, 0.0144], ["N", 0.5018, 0.3302, 0.0151], ["N", 0.6666, 0.6635, 0.0141], ["N", 0.8322, 0.998, 0.0128], ["N", 0.6649, 0.1642, 0.0121], ["N", 0.8265, 0.4938, 0.0125], ["N", 0.002, 0.8301, 0.0143], ["N", 0.9972, 0.3311, 0.0122], ["Ga", 0.1661, 0.6659, 0.0555], ["Ga", 0.3339, 0.9985, 0.0561], ["Ga", 0.1671, 0.1656, 0.0575], ["Ga", 0.3353, 0.5014, 0.0573], ["Ga", 0.5011, 0.8343, 0.0559], ["Ga", 0.502, 0.3336, 0.0562], ["Ga", 0.6674, 0.6667, 0.0557], ["Ga", 0.8321, 0.9997, 0.0555], ["Ga", 0.6656, 0.167, 0.0544], ["Ga", 0.831, 0.4984, 0.0547], ["Ga", 0.0001, 0.8316, 0.0561], ["Ga", 0.9974, 0.3333, 0.056], ["N", 0.0, 0.5, 0.0695], ["N", 0.1667, 0.8333, 0.0695], ["N", 0.0, 0.0, 0.0695], ["N", 0.1667, 0.3333, 0.0695], ["N", 0.3333, 0.6667, 0.0695], ["N", 0.3333, 0.1667, 0.0695], ["N", 0.5, 0.5, 0.0695], ["N", 0.6667, 0.8333, 0.0695], ["N", 0.5, 0.0, 0.0695], ["N", 0.6667, 0.3333, 0.0695], ["N", 0.8333, 0.6667, 0.0695], ["N", 0.8333, 0.1667, 0.0695], ["Ga", 0.0, 0.5, 0.1116], ["Ga", 0.1667, 0.8333, 0.1116], ["Ga", 0.0, 0.0, 0.1116], ["Ga", 0.1667, 0.3333, 0.1116], ["Ga", 0.3333, 0.6667, 0.1116], ["Ga", 0.3333, 0.1667, 0.1116], ["Ga", 0.5, 0.5, 0.1116], ["Ga", 0.6667, 0.8333, 0.1116], ["Ga", 0.5, 0.0, 0.1116], ["Ga", 0.6667, 0.3333, 0.1116], ["Ga", 0.8333, 0.6667, 0.1116], ["Ga", 0.8333, 0.1667, 0.1116], ["N", 0.1667, 0.6667, 0.1253], ["N", 0.3333, 1.0, 0.1253], ["N", 0.1667, 0.1667, 0.1253], ["N", 0.3333, 0.5, 0.1253], ["N", 0.5, 0.8333, 0.1253], ["N", 0.5, 0.3333, 0.1253], ["N", 0.6667, 0.6667, 0.1253], ["N", 0.8333, 1.0, 0.1253], ["N", 0.6667, 0.1667, 0.1253], ["N", 0.8333, 0.5, 0.1253], ["N", 0.0, 0.8333, 0.1253], ["N", 1.0, 0.3333, 0.1253], ["Ga", 0.1667, 0.6667, 0.1674], ["Ga", 0.3333, 1.0, 0.1674], ["Ga", 0.1667, 0.1667, 0.1674], ["Ga", 0.3333, 0.5, 0.1674], ["Ga", 0.5, 0.8333, 0.1674], ["Ga", 0.5, 0.3333, 0.1674], ["Ga", 0.6667, 0.6667, 0.1674], ["Ga", 0.8333, 1.0, 0.1674], ["Ga", 0.6667, 0.1667, 0.1674], ["Ga", 0.8333, 0.5, 0.1674], ["Ga", 0.0, 0.8333, 0.1674], ["Ga", 1.0, 0.3333, 0.1674], ["N", 0.0, 0.5, 0.1811], ["N", 0.1667, 0.8333, 0.1811], ["N", 0.0, 0.0, 0.1811], ["N", 0.1667, 0.3333, 0.1811], ["N", 0.3333, 0.6667, 0.1811], ["N", 0.3333, 0.1667, 0.1811], ["N", 0.5, 0.5, 0.1811], ["N", 0.6667, 0.8333, 0.1811], ["N", 0.5, 0.0, 0.1811], ["N", 0.6667, 0.3333, 0.1811], ["N", 0.8333, 0.6667, 0.1811], ["N", 0.8333, 0.1667, 0.1811], ["Ga", 0.0, 0.5, 0.2232], ["Ga", 0.1667, 0.8333, 0.2232], ["Ga", 0.0, 0.0, 0.2232], ["Ga", 0.1667, 0.3333, 0.2232], ["Ga", 0.3333, 0.6667, 0.2232], ["Ga", 0.3333, 0.1667, 0.2232], ["Ga", 0.5, 0.5, 0.2232], ["Ga", 0.6667, 0.8333, 0.2232], ["Ga", 0.5, 0.0, 0.2232], ["Ga", 0.6667, 0.3333, 0.2232], ["Ga", 0.8333, 0.6667, 0.2232], ["Ga", 0.8333, 0.1667, 0.2232], ["N", 0.1667, 0.6667, 0.2369], ["N", 0.3333, 1.0, 0.2369], ["N", 0.1667, 0.1667, 0.2369], ["N", 0.3333, 0.5, 0.2369], ["N", 0.5, 0.8333, 0.2369], ["N", 0.5, 0.3333, 0.2369], ["N", 0.6667, 0.6667, 0.2369], ["N", 0.8333, 1.0, 0.2369], ["N", 0.6667, 0.1667, 0.2369], ["N", 0.8333, 0.5, 0.2369], ["N", 0.0, 0.8333, 0.2369], ["N", 1.0, 0.3333, 0.2369], ["H", 0.3333, 1.0, 0.2589], ["H", 0.1667, 0.1667, 0.2589], ["H", 0.3333, 0.5, 0.2589], ["H", 0.5, 0.8333, 0.2589], ["H", 0.6667, 0.6667, 0.2589], ["H", 0.6667, 0.1667, 0.2589], ["H", 0.8333, 0.5, 0.2589], ["H", 0.0, 0.8333, 0.2589], ["H", 1.0, 0.3333, 0.2589], ["Hf", 0.2122, 0.7996, 0.7806], ["Si", 0.1147, 0.9804, 0.7946], ["O", 0.5289, 0.4652, 0.9059], ["N", 0.2207, 0.4665, 0.7269], ["O", 0.1934, 0.3881, 0.6464], ["O", 0.3228, 0.1541, 0.964], ["O", 0.2457, 0.1719, 0.9129], ["O", 0.1225, 0.6171, 0.6932], ["O", 0.0206, 0.0003, 0.9632], ["O", 0.3248, 0.6485, 0.8649], ["N", 0.6188, 0.3014, 0.9549], ["Hf", 0.5119, 0.6223, 0.9328], ["O", 0.9291, 0.4161, 0.7563], ["Si", 0.1861, 0.3126, 0.7437], ["N", 0.3162, 0.038, 0.7018], ["O", 0.705, 0.7192, 0.9115], ["Si", 0.4257, 0.0173, 0.8709], ["O", 0.8517, 0.1614, 0.6386], ["O", 0.4719, 0.6279, 0.6827], ["O", 0.2605, 0.924, 0.8685], ["O", 0.5408, 0.3163, 0.7944], ["O", 0.816, 0.1614, 0.958], ["Hf", 0.9044, 0.9956, 0.7438], ["O", 0.444, 0.9056, 0.6925], ["O", 0.1445, 0.3412, 0.8666], ["Si", 0.3296, 0.1985, 0.7068], ["O", 0.7647, 0.0101, 0.8379], ["Hf", 0.4597, 0.3231, 0.9371], ["Si", 0.8794, 0.705, 0.8167], ["N", 0.4777, 0.4747, 0.962], ["Si", 0.652, 0.0664, 0.7561], ["Si", 0.8791, 0.5967, 0.6594], ["Hf", 0.6319, 0.7339, 0.7773], ["O", 0.2037, 0.6091, 0.7735], ["O", 0.7799, 0.5202, 0.6894], ["Si", 0.7036, 0.8401, 0.834], ["O", 0.5733, 0.8269, 0.8096], ["O", 0.5, 0.9201, 0.8632], ["Hf", 0.402, 0.1196, 0.8033], ["Si", 0.8854, 0.1833, 0.9257], ["N", 0.6617, 0.2282, 0.6859], ["N", 0.4818, 0.9672, 0.958], ["O", 0.2444, 0.0002, 0.7717], ["O", 0.2837, 0.2425, 0.7358], ["O", 0.7634, 0.1782, 0.9063], ["O", 0.008, 0.0132, 0.7784], ["Hf", 0.845, 0.8555, 0.937], ["O", 0.2608, 0.7997, 0.737], ["O", 0.8623, 0.7008, 0.9602], ["N", 0.4828, 0.3278, 0.692], ["O", 0.0362, 0.025, 0.8633], ["Si", 0.3715, 0.9364, 0.7203], ["N", 0.6129, 0.7402, 0.862], ["Hf", 0.1003, 0.9708, 0.6751], ["O", 0.7793, 0.6201, 0.6381], ["Si", 0.8233, 0.0206, 0.6542], ["Si", 0.3024, 0.5463, 0.7601], ["O", 0.2048, 0.9488, 0.6407], ["O", 0.495, 0.2139, 0.6306], ["O", 0.4541, 0.6744, 0.7558], ["Si", 0.648, 0.3646, 0.7019], ["O", 0.3189, 0.6779, 0.6413], ["O", 0.1513, 0.658, 0.9122], ["O", 0.2241, 0.096, 0.8176], ["Hf", 0.6124, 0.138, 0.9349], ["O", 0.1827, 0.8341, 0.9587], ["O", 0.6829, 0.8732, 0.6428], ["N", 0.6626, 0.1537, 0.787], ["O", 0.6726, 0.3862, 0.7361], ["N", 0.9595, 0.5177, 0.6431], ["N", 0.7863, 0.79, 0.8104], ["N", 0.9921, 0.9318, 0.713], ["O", 0.9786, 0.5107, 0.9598], ["O", 0.978, 0.7484, 0.6755], ["O", 0.7857, 0.0462, 0.687], ["O", 0.5066, 0.9764, 0.6405], ["Hf", 0.3769, 0.4304, 0.671], ["O", 0.7682, 0.757, 0.7448], ["Hf", 0.3352, 0.7894, 0.9384], ["O", 0.4772, 0.7857, 0.9096], ["O", 0.6684, 0.8056, 0.9601], ["Hf", 0.0557, 0.8639, 0.8706], ["Hf", 0.0821, 0.4703, 0.667], ["O", 0.3575, 0.6607, 0.9624], ["Hf", 0.1708, 0.0017, 0.9403], ["N", 0.0527, 0.8087, 0.804], ["Hf", 0.7534, 0.3732, 0.7735], ["Hf", 0.6989, 0.5866, 0.8785], ["Hf", 0.0865, 0.5571, 0.7341], ["Hf", 0.4829, 0.7925, 0.6644], ["O", 0.0386, 0.3104, 0.9178], ["N", 0.7857, 0.5395, 0.8], ["O", 0.3864, 0.9215, 0.8024], ["Si", 0.4819, 0.7638, 0.8741], ["O", 0.4725, 0.4615, 0.6367], ["O", 0.0267, 0.197, 0.7386], ["O", 0.222, 0.192, 0.6806], ["N", 0.0173, 0.8505, 0.9135], ["O", 0.004, 0.6848, 0.7449], ["O", 0.701, 0.9483, 0.7578], ["Si", 0.7895, 0.1948, 0.6981], ["Hf", 0.9668, 0.6353, 0.9314], ["Hf", 0.6022, 0.0143, 0.8218], ["O", 0.9588, 0.9965, 0.6473], ["O", 0.4978, 0.023, 0.7429], ["Hf", 0.186, 0.5045, 0.8916], ["O", 0.5949, 0.461, 0.8448], ["N", 0.8869, 0.6977, 0.8533], ["Si", 0.6111, 0.472, 0.8107], ["O", 0.2529, 0.3923, 0.7748], ["O", 0.5379, 0.5446, 0.7935], ["O", 0.3216, 0.5074, 0.9157], ["O", 0.4957, 0.1183, 0.8421], ["O", 0.7628, 0.1675, 0.732], ["Hf", 0.0946, 0.1799, 0.89], ["O", 0.8201, 0.5373, 0.9035], ["Hf", 0.4735, 0.1021, 0.666], ["O", 0.4718, 0.093, 0.902], ["O", 0.9087, 0.0513, 0.9163], ["O", 0.9422, 0.3269, 0.6925], ["Hf", 0.8922, 0.7224, 0.7193]]}, "structure_after_r2scan": {"lattice_angstrom": [[9.567, 5.524, 0.0], [-9.567, 5.524, 0.0], [0.0, 0.0, 46.547]], "sites_fractional": [["Ga", 0.9883, 0.5057, 0.6036], ["Ga", 0.1716, 0.8495, 0.6054], ["Ga", 0.9996, 0.0016, 0.6046], ["Ga", 0.1722, 0.3427, 0.6061], ["Ga", 0.3247, 0.6683, 0.602], ["Ga", 0.348, 0.1696, 0.6032], ["Ga", 0.4976, 0.5021, 0.5993], ["Ga", 0.6679, 0.8377, 0.6012], ["Ga", 0.5015, 0.0006, 0.6018], ["Ga", 0.6458, 0.3236, 0.6014], ["Ga", 0.8252, 0.6629, 0.6012], ["Ga", 0.8366, 0.1732, 0.6002], ["N", 0.1598, 0.6745, 0.5901], ["N", 0.3374, 0.0018, 0.5876], ["N", 0.1714, 0.1704, 0.5934], ["N", 0.3296, 0.5046, 0.5885], ["N", 0.4987, 0.8317, 0.5888], ["N", 0.4948, 0.3379, 0.5851], ["N", 0.6642, 0.6718, 0.5881], ["N", 0.8366, 0.0026, 0.5884], ["N", 0.6672, 0.168, 0.5885], ["N", 0.819, 0.4923, 0.5882], ["N", 0.9971, 0.8349, 0.5906], ["N", 0.0055, 0.3432, 0.5903], ["Ga", 0.1655, 0.6684, 0.5478], ["Ga", 0.3335, 0.9998, 0.5467], ["Ga", 0.1681, 0.168, 0.5486], ["Ga", 0.3321, 0.5002, 0.5469], ["Ga", 0.4995, 0.8328, 0.5468], ["Ga", 0.4996, 0.3335, 0.5451], ["Ga", 0.6664, 0.6673, 0.5464], ["Ga", 0.8342, 0.9999, 0.5466], ["Ga", 0.6664, 0.1669, 0.5466], ["Ga", 0.8314, 0.4983, 0.5468], ["Ga", 0.0005, 0.834, 0.5478], ["Ga", 0.0023, 0.3361, 0.5478], ["N", 0.0, 0.5, 0.5332], ["N", 0.1667, 0.8333, 0.5332], ["N", 0.0, 0.0, 0.5332], ["N", 0.1667, 0.3333, 0.5332], ["N", 0.3333, 0.6667, 0.5332], ["N", 0.3333, 0.1667, 0.5332], ["N", 0.5, 0.5, 0.5332], ["N", 0.6667, 0.8333, 0.5332], ["N", 0.5, 0.0, 0.5332], ["N", 0.6667, 0.3333, 0.5332], ["N", 0.8333, 0.6667, 0.5332], ["N", 0.8333, 0.1667, 0.5332], ["Ga", 0.0, 0.5, 0.4912], ["Ga", 0.1667, 0.8333, 0.4912], ["Ga", 0.0, 0.0, 0.4912], ["Ga", 0.1667, 0.3333, 0.4912], ["Ga", 0.3333, 0.6667, 0.4912], ["Ga", 0.3333, 0.1667, 0.4912], ["Ga", 0.5, 0.5, 0.4912], ["Ga", 0.6667, 0.8333, 0.4912], ["Ga", 0.5, 0.0, 0.4912], ["Ga", 0.6667, 0.3333, 0.4912], ["Ga", 0.8333, 0.6667, 0.4912], ["Ga", 0.8333, 0.1667, 0.4912], ["N", 0.1667, 0.6667, 0.4774], ["N", 0.3333, 1.0, 0.4774], ["N", 0.1667, 0.1667, 0.4774], ["N", 0.3333, 0.5, 0.4774], ["N", 0.5, 0.8333, 0.4774], ["N", 0.5, 0.3333, 0.4774], ["N", 0.6667, 0.6667, 0.4774], ["N", 0.8333, 1.0, 0.4774], ["N", 0.6667, 0.1667, 0.4774], ["N", 0.8333, 0.5, 0.4774], ["N", 0.0, 0.8333, 0.4774], ["N", 1.0, 0.3333, 0.4774], ["Ga", 0.1667, 0.6667, 0.4354], ["Ga", 0.3333, 1.0, 0.4354], ["Ga", 0.1667, 0.1667, 0.4354], ["Ga", 0.3333, 0.5, 0.4354], ["Ga", 0.5, 0.8333, 0.4354], ["Ga", 0.5, 0.3333, 0.4354], ["Ga", 0.6667, 0.6667, 0.4354], ["Ga", 0.8333, 1.0, 0.4354], ["Ga", 0.6667, 0.1667, 0.4354], ["Ga", 0.8333, 0.5, 0.4354], ["Ga", 0.0, 0.8333, 0.4354], ["Ga", 1.0, 0.3333, 0.4354], ["N", 0.0, 0.5, 0.4216], ["N", 0.1667, 0.8333, 0.4216], ["N", 0.0, 0.0, 0.4216], ["N", 0.1667, 0.3333, 0.4216], ["N", 0.3333, 0.6667, 0.4216], ["N", 0.3333, 0.1667, 0.4216], ["N", 0.5, 0.5, 0.4216], ["N", 0.6667, 0.8333, 0.4216], ["N", 0.5, 0.0, 0.4216], ["N", 0.6667, 0.3333, 0.4216], ["N", 0.8333, 0.6667, 0.4216], ["N", 0.8333, 0.1667, 0.4216], ["Ga", 0.0, 0.5, 0.3796], ["Ga", 0.1667, 0.8333, 0.3796], ["Ga", 0.0, 0.0, 0.3796], ["Ga", 0.1667, 0.3333, 0.3796], ["Ga", 0.3333, 0.6667, 0.3796], ["Ga", 0.3333, 0.1667, 0.3796], ["Ga", 0.5, 0.5, 0.3796], ["Ga", 0.6667, 0.8333, 0.3796], ["Ga", 0.5, 0.0, 0.3796], ["Ga", 0.6667, 0.3333, 0.3796], ["Ga", 0.8333, 0.6667, 0.3796], ["Ga", 0.8333, 0.1667, 0.3796], ["N", 0.1667, 0.6667, 0.3658], ["N", 0.3333, 1.0, 0.3658], ["N", 0.1667, 0.1667, 0.3658], ["N", 0.3333, 0.5, 0.3658], ["N", 0.5, 0.8333, 0.3658], ["N", 0.5, 0.3333, 0.3658], ["N", 0.6667, 0.6667, 0.3658], ["N", 0.8333, 1.0, 0.3658], ["N", 0.6667, 0.1667, 0.3658], ["N", 0.8333, 0.5, 0.3658], ["N", 0.0, 0.8333, 0.3658], ["N", 1.0, 0.3333, 0.3658], ["H", 0.3333, 1.0, 0.3439], ["H", 0.1667, 0.1667, 0.3439], ["H", 0.3333, 0.5, 0.3439], ["H", 0.5, 0.8333, 0.3439], ["H", 0.6667, 0.6667, 0.3439], ["H", 0.6667, 0.1667, 0.3439], ["H", 0.8333, 0.5, 0.3439], ["H", 0.0, 0.8333, 0.3439], ["H", 1.0, 0.3333, 0.3439], ["Ga", 0.9972, 0.4997, 0.9981], ["Ga", 0.1704, 0.8304, 0.0001], ["Ga", 0.0034, 0.9972, 0.0025], ["Ga", 0.1693, 0.3333, 0.0069], ["Ga", 0.3378, 0.6643, 0.0019], ["Ga", 0.3387, 0.1652, 0.0032], ["Ga", 0.5014, 0.4947, 0.0007], ["Ga", 0.665, 0.827, 0.9993], ["Ga", 0.4988, 0.9936, 0.998], ["Ga", 0.6616, 0.3284, 0.9953], ["Ga", 0.8346, 0.6644, 0.9991], ["Ga", 0.8319, 0.1633, 0.9981], ["N", 0.1678, 0.663, 0.0134], ["N", 0.3346, 0.9954, 0.0145], ["N", 0.1684, 0.1661, 0.0151], ["N", 0.3349, 0.4981, 0.0154], ["N", 0.5036, 0.8314, 0.0145], ["N", 0.5032, 0.3306, 0.0151], ["N", 0.6687, 0.6638, 0.014], ["N", 0.8344, 0.9984, 0.0127], ["N", 0.6674, 0.1641, 0.0121], ["N", 0.8284, 0.4946, 0.0126], ["N", 0.0038, 0.8302, 0.0143], ["N", 0.9992, 0.3311, 0.0123], ["Ga", 0.1664, 0.6662, 0.0554], ["Ga", 0.3339, 0.9984, 0.0559], ["Ga", 0.1671, 0.1656, 0.0571], ["Ga", 0.3353, 0.5014, 0.057], ["Ga", 0.5013, 0.8344, 0.0557], ["Ga", 0.5021, 0.3337, 0.056], ["Ga", 0.6676, 0.6667, 0.0554], ["Ga", 0.8323, 0.9998, 0.0551], ["Ga", 0.6659, 0.1669, 0.0542], ["Ga", 0.831, 0.4986, 0.0545], ["Ga", 0.0003, 0.8316, 0.0558], ["Ga", 0.9976, 0.3332, 0.0556], ["N", 0.0, 0.5, 0.0695], ["N", 0.1667, 0.8333, 0.0695], ["N", 0.0, 0.0, 0.0695], ["N", 0.1667, 0.3333, 0.0695], ["N", 0.3333, 0.6667, 0.0695], ["N", 0.3333, 0.1667, 0.0695], ["N", 0.5, 0.5, 0.0695], ["N", 0.6667, 0.8333, 0.0695], ["N", 0.5, 0.0, 0.0695], ["N", 0.6667, 0.3333, 0.0695], ["N", 0.8333, 0.6667, 0.0695], ["N", 0.8333, 0.1667, 0.0695], ["Ga", 0.0, 0.5, 0.1116], ["Ga", 0.1667, 0.8333, 0.1116], ["Ga", 0.0, 0.0, 0.1116], ["Ga", 0.1667, 0.3333, 0.1116], ["Ga", 0.3333, 0.6667, 0.1116], ["Ga", 0.3333, 0.1667, 0.1116], ["Ga", 0.5, 0.5, 0.1116], ["Ga", 0.6667, 0.8333, 0.1116], ["Ga", 0.5, 0.0, 0.1116], ["Ga", 0.6667, 0.3333, 0.1116], ["Ga", 0.8333, 0.6667, 0.1116], ["Ga", 0.8333, 0.1667, 0.1116], ["N", 0.1667, 0.6667, 0.1253], ["N", 0.3333, 1.0, 0.1253], ["N", 0.1667, 0.1667, 0.1253], ["N", 0.3333, 0.5, 0.1253], ["N", 0.5, 0.8333, 0.1253], ["N", 0.5, 0.3333, 0.1253], ["N", 0.6667, 0.6667, 0.1253], ["N", 0.8333, 1.0, 0.1253], ["N", 0.6667, 0.1667, 0.1253], ["N", 0.8333, 0.5, 0.1253], ["N", 0.0, 0.8333, 0.1253], ["N", 1.0, 0.3333, 0.1253], ["Ga", 0.1667, 0.6667, 0.1674], ["Ga", 0.3333, 1.0, 0.1674], ["Ga", 0.1667, 0.1667, 0.1674], ["Ga", 0.3333, 0.5, 0.1674], ["Ga", 0.5, 0.8333, 0.1674], ["Ga", 0.5, 0.3333, 0.1674], ["Ga", 0.6667, 0.6667, 0.1674], ["Ga", 0.8333, 1.0, 0.1674], ["Ga", 0.6667, 0.1667, 0.1674], ["Ga", 0.8333, 0.5, 0.1674], ["Ga", 0.0, 0.8333, 0.1674], ["Ga", 1.0, 0.3333, 0.1674], ["N", 0.0, 0.5, 0.1811], ["N", 0.1667, 0.8333, 0.1811], ["N", 0.0, 0.0, 0.1811], ["N", 0.1667, 0.3333, 0.1811], ["N", 0.3333, 0.6667, 0.1811], ["N", 0.3333, 0.1667, 0.1811], ["N", 0.5, 0.5, 0.1811], ["N", 0.6667, 0.8333, 0.1811], ["N", 0.5, 0.0, 0.1811], ["N", 0.6667, 0.3333, 0.1811], ["N", 0.8333, 0.6667, 0.1811], ["N", 0.8333, 0.1667, 0.1811], ["Ga", 0.0, 0.5, 0.2232], ["Ga", 0.1667, 0.8333, 0.2232], ["Ga", 0.0, 0.0, 0.2232], ["Ga", 0.1667, 0.3333, 0.2232], ["Ga", 0.3333, 0.6667, 0.2232], ["Ga", 0.3333, 0.1667, 0.2232], ["Ga", 0.5, 0.5, 0.2232], ["Ga", 0.6667, 0.8333, 0.2232], ["Ga", 0.5, 0.0, 0.2232], ["Ga", 0.6667, 0.3333, 0.2232], ["Ga", 0.8333, 0.6667, 0.2232], ["Ga", 0.8333, 0.1667, 0.2232], ["N", 0.1667, 0.6667, 0.2369], ["N", 0.3333, 1.0, 0.2369], ["N", 0.1667, 0.1667, 0.2369], ["N", 0.3333, 0.5, 0.2369], ["N", 0.5, 0.8333, 0.2369], ["N", 0.5, 0.3333, 0.2369], ["N", 0.6667, 0.6667, 0.2369], ["N", 0.8333, 1.0, 0.2369], ["N", 0.6667, 0.1667, 0.2369], ["N", 0.8333, 0.5, 0.2369], ["N", 0.0, 0.8333, 0.2369], ["N", 1.0, 0.3333, 0.2369], ["H", 0.3333, 1.0, 0.2589], ["H", 0.1667, 0.1667, 0.2589], ["H", 0.3333, 0.5, 0.2589], ["H", 0.5, 0.8333, 0.2589], ["H", 0.6667, 0.6667, 0.2589], ["H", 0.6667, 0.1667, 0.2589], ["H", 0.8333, 0.5, 0.2589], ["H", 0.0, 0.8333, 0.2589], ["H", 1.0, 0.3333, 0.2589], ["Hf", 0.223, 0.8013, 0.7828], ["Si", 0.1243, 0.9829, 0.7955], ["O", 0.5306, 0.4645, 0.9061], ["N", 0.228, 0.4717, 0.7299], ["O", 0.1978, 0.3838, 0.6462], ["O", 0.3229, 0.1547, 0.9643], ["O", 0.2483, 0.1722, 0.9127], ["O", 0.1296, 0.6178, 0.6938], ["O", 0.0256, 0.9975, 0.963], ["O", 0.3321, 0.6543, 0.8646], ["N", 0.6193, 0.2974, 0.9554], ["Hf", 0.515, 0.62, 0.9319], ["O", 0.9393, 0.4235, 0.7557], ["Si", 0.1944, 0.3158, 0.745], ["N", 0.3221, 0.0367, 0.703], ["O", 0.7093, 0.7159, 0.9116], ["Si", 0.4333, 0.0195, 0.8711], ["O", 0.8439, 0.1538, 0.6387], ["O", 0.4636, 0.6202, 0.6824], ["O", 0.2683, 0.9246, 0.8685], ["O", 0.5522, 0.3174, 0.7946], ["O", 0.8204, 0.1629, 0.9575], ["Hf", 0.9128, 0.9982, 0.7446], ["O", 0.4476, 0.9023, 0.6932], ["O", 0.1554, 0.3423, 0.8657], ["Si", 0.3366, 0.1981, 0.7075], ["O", 0.7758, 0.0137, 0.8391], ["Hf", 0.4614, 0.321, 0.937], ["Si", 0.8881, 0.7064, 0.8175], ["N", 0.4776, 0.4728, 0.9619], ["Si", 0.6637, 0.0706, 0.7564], ["Si", 0.8867, 0.6003, 0.6602], ["Hf", 0.6407, 0.7354, 0.7782], ["O", 0.2081, 0.6091, 0.7767], ["O", 0.7868, 0.5203, 0.6897], ["Si", 0.7141, 0.8434, 0.8347], ["O", 0.5863, 0.8334, 0.8103], ["O", 0.5101, 0.9249, 0.8637], ["Hf", 0.4117, 0.1228, 0.8041], ["Si", 0.888, 0.1818, 0.9247], ["N", 0.6696, 0.2271, 0.6865], ["N", 0.4841, 0.9651, 0.9583], ["O", 0.2529, 1.0, 0.7726], ["O", 0.2945, 0.249, 0.7361], ["O", 0.7623, 0.1699, 0.9056], ["O", 0.0162, 0.0134, 0.7791], ["Hf", 0.8488, 0.8539, 0.9364], ["O", 0.2735, 0.7998, 0.7389], ["O", 0.8653, 0.6989, 0.9602], ["N", 0.49, 0.3242, 0.692], ["O", 0.0392, 0.022, 0.8632], ["Si", 0.3793, 0.9365, 0.7215], ["N", 0.6208, 0.7429, 0.8624], ["Hf", 0.1028, 0.9704, 0.6758], ["O", 0.7894, 0.6289, 0.6391], ["Si", 0.8215, 0.016, 0.6546], ["Si", 0.3064, 0.5451, 0.7635], ["O", 0.2032, 0.9495, 0.6401], ["O", 0.4971, 0.2106, 0.6312], ["O", 0.4575, 0.6743, 0.7592], ["Si", 0.6557, 0.3639, 0.7021], ["O", 0.3109, 0.6722, 0.6418], ["O", 0.1557, 0.6576, 0.9121], ["O", 0.2346, 0.1015, 0.8179], ["Hf", 0.6162, 0.1356, 0.9353], ["O", 0.1871, 0.8337, 0.9588], ["O", 0.6804, 0.8675, 0.6434], ["N", 0.6767, 0.1578, 0.7874], ["O", 0.6799, 0.3869, 0.7362], ["N", 0.964, 0.5187, 0.6436], ["N", 0.7948, 0.7911, 0.8112], ["N", 0.9962, 0.9312, 0.7132], ["O", 0.9828, 0.5102, 0.9602], ["O", 0.9876, 0.7495, 0.6766], ["O", 0.7895, 0.0433, 0.6876], ["O", 0.5043, 0.9715, 0.6409], ["Hf", 0.3811, 0.4237, 0.6705], ["O", 0.7766, 0.7585, 0.7454], ["Hf", 0.3392, 0.7878, 0.9378], ["O", 0.4838, 0.7863, 0.9097], ["O", 0.6739, 0.8063, 0.9602], ["Hf", 0.0625, 0.8635, 0.8704], ["Hf", 0.0925, 0.4762, 0.6667], ["O", 0.3584, 0.6608, 0.9627], ["Hf", 0.1761, 0.0014, 0.9396], ["N", 0.0638, 0.8129, 0.8061], ["Hf", 0.7642, 0.3758, 0.7738], ["Hf", 0.7049, 0.5854, 0.8784], ["Hf", 0.1012, 0.5664, 0.7352], ["Hf", 0.4784, 0.7872, 0.6647], ["O", 0.0386, 0.3108, 0.9159], ["N", 0.7961, 0.5405, 0.8006], ["O", 0.3983, 0.9254, 0.8037], ["Si", 0.4899, 0.7672, 0.874], ["O", 0.482, 0.4604, 0.6368], ["O", 0.0364, 0.198, 0.7391], ["O", 0.2295, 0.1917, 0.6812], ["N", 0.0219, 0.8479, 0.9136], ["O", 0.0154, 0.6937, 0.746], ["O", 0.7093, 0.9503, 0.758], ["Si", 0.7997, 0.1958, 0.6982], ["Hf", 0.9708, 0.633, 0.9311], ["Hf", 0.6158, 0.0203, 0.8227], ["O", 0.9585, 0.9948, 0.6474], ["O", 0.5095, 0.0266, 0.743], ["Hf", 0.1903, 0.5054, 0.89], ["O", 0.602, 0.4589, 0.8451], ["N", 0.8933, 0.6953, 0.8541], ["Si", 0.6212, 0.4724, 0.811], ["O", 0.2563, 0.3885, 0.777], ["O", 0.5487, 0.5458, 0.794], ["O", 0.3225, 0.5106, 0.9154], ["O", 0.505, 0.1246, 0.8431], ["O", 0.7761, 0.1722, 0.7323], ["Hf", 0.0992, 0.1802, 0.889], ["O", 0.8218, 0.5328, 0.9042], ["Hf", 0.4802, 0.1022, 0.6672], ["O", 0.4733, 0.0909, 0.9028], ["O", 0.915, 0.0512, 0.9166], ["O", 0.9522, 0.3241, 0.6908], ["Hf", 0.8981, 0.7216, 0.7203]]}, "definitions": "The barrier for holes is the channel's valence edge less the insulator's, and that for electrons is the insulator's conduction edge less the channel's. By our own rule, the glass's valence edge passes over one filled level for every 20 anions, which in oxides usually puts it 0.2 to 0.7 eV under the highest, and with nitrogen can put it further. Its conduction edge passes over up to as many empty levels that are spread over fewer than ten atoms.", "run_times": ["r²SCAN and HSE06 on the channel's crystal (4 atoms): 11 s on 16 vCPUs (Intel Xeon).", "melt, quench and vibrations of the glass with PET-MAD, 6 runs (107 atoms): 1,753 to 2,466 s each on 4 vCPUs (AMD EPYC).", "r²SCAN relaxation of the glass in the DFT code, 6 runs (107 atoms): 233 to 1,098 s each on 16 vCPUs (Intel Xeon).", "levels of the glass in the DFT code, once with HSE06 and twice with dielectric-dependent PBE0, 6 runs (107 atoms): 593 to 858 s each on 16 vCPUs (Intel Xeon).", "melt and quench of the insulator on the channel with PET-MAD, 10 runs (289 atoms): 1,065 to 2,572 s each on 16 vCPUs (AMD EPYC).", "r²SCAN relaxation of the stack in the DFT code, 10 runs (379 atoms): 471 to 1,973 s each on 16 vCPUs (AMD EPYC, Intel Xeon)."]}